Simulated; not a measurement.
{"formula": "TaV2B4", "space_group": "Immm", "property": "plasma frequency and Fermi velocity", "method": {"name": "r²SCAN", "program": "The DFT code and BoltzTraP2 26.3.1", "known_error": "In our tests on 28 metals, its plasma frequencies missed the measured ones by 13% in the median and were mostly too high, most of all in the magnets Fe and FeSn, at 1.7 and 2.6 times the measured."}, "notes": ["BoltzTraP2 interpolated the bands from 1331 irreducible k-points. The sums over the Fermi surface are at 300 K, without spin–orbit coupling. The plasma frequency is Drude's, unscreened. All electrons are taken to have one mean free path λ, which isn't calculated. Correlations that make electrons heavier are left out."], "values": {"plasma_frequency_eV": 4.87, "rms_fermi_velocity_1e5_m_per_s": 4.78, "resistivity_times_mean_free_path_1e-16_ohm_m2": 10.5, "lowest_plasma_frequency_eV": 4.56, "highest_plasma_frequency_eV": 5.27, "resistivity_times_mean_free_path_along_best_axis_1e-16_ohm_m2": 8.54, "resistivity_times_mean_free_path_along_worst_axis_1e-16_ohm_m2": 12.0}, "structure": {"cell": {"a": 3.029, "b": 3.144, "c": 13.351}, "sites": [["Ta", "2a", 0, 0, 0], ["V", "4j", 0.5, 0, 0.1882], ["B", "4i", 0, 0, 0.4308], ["B", "4j", 0.5, 0, 0.3594]], "relaxed_in": "r²SCAN", "starting_structure": "a calculated one from the Alexandria database"}, "ground_state": {"method": "r²SCAN", "program": "dft", "energy_above_hull_meV_per_atom": 10, "magnetic_order": "none"}, "notes_on_the_results": {"notes": ["The plasma frequency is 5.27 eV along a, 4.76 along c and 4.56 along b, with a root mean square of 4.87. On their own k-mesh, these sums have 0.36 states per eV and atom at the Fermi level.", "The resistivity times λ is 8.54 × 10⁻¹⁶ Ω m² along a, 11.6 along c and 12.0 along b, with a harmonic mean of 10.5."]}, "run_times": {"this_property": ["r²SCAN single point with band energies, 3 runs (7 atoms, 675 k-points): from 10 s (bands at 192 k-points) to 13 s (bands at 320 k-points) on 4 vCPUs (AMD EPYC), summing to 35 s.", "r²SCAN single point with band energies, 2 runs (7 atoms, 675 k-points): 11 s (bands at 1,331 k-points) and 20 s (bands at 554 k-points) on 16 vCPUs (AMD EPYC).", "BoltzTraP2, band interpolation and Boltzmann transport, 3 runs (7 atoms, 4 bands): from 5 s (192 irreducible k-points) to 12 s (1,331 irreducible k-points) on 4 vCPUs (AMD EPYC), summing to 23 s.", "Together these used 12 vCPU-minutes."]}}